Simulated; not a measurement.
{"formula": "La2Si2O7", "space_group": "C2/m", "property": "point defect", "of": {"defect": "interstitial O"}, "method": {"name": "r²SCAN supercell at one k-point, searched from several starting structures in PBEsol, relaxed in VASP, given its energies by single points in our DFT code, corrected for its size, and set against HSE06's band edges", "program": "VASP 6.6.1 for the supercells' structures, with our DFT code for their energies, our DFT code for the band edges and the permittivity, and pydefect 0.10.1 for the correction", "known_error": "This sort of defect wasn't checked systematically, but donors' levels deeper than 0.1 eV were 0.4 eV from measured ones on average, and anion vacancies' 0.6 eV; formation energies were 0.5 eV off for Schottky and Frenkel pairs, nearly all in halides, and a like calculation of neutral oxygen vacancies was 0.8 eV off. All those tests but the oxygen vacancies' had VASP's energies for the supercells, and not our DFT code's. The cells weren't relaxed again in our DFT code, which would usually change the energies only slightly. A capture's relaxation and emission peak are more sensitive to that."}, "notes": ["Charges from +2 to −2 were calculated, in a supercell of 66 atoms whose images lie 9.5 Å apart. There, at one mean-value k-point, away from Γ, VASP relaxed 16 defect structures with PBEsol, and then, with r²SCAN, the best at each charge that the defect held. A relaxation stops, often at its first step in the second functional, once it is predicted to gain under 4 meV more in the first or 8 meV in the second, and that gain is counted. One that runs out of steps may have up to 50 meV left. The size correction (after Kumagai and Oba) uses a static permittivity of 9.8 to 11.5 by axis.", "The remaining notes are on the crystal's structure and ground state.", "The gap in r²SCAN is typically 20 to 30% too narrow, by our tests."], "caution": "Some of these results are doubtful; see the notes after them.", "structure": {"cell": {"a": 7.269, "b": 9.497, "c": 4.771, "beta": 100.81}, "sites": [["La", "4g", 0, 0.3029, 0], ["Si", "4i", 0.2116, 0, 0.4194], ["O", "2c", 0, 0, 0.5], ["O", "4i", 0.3647, 0, 0.7146], ["O", "8j", 0.2344, 0.1415, 0.2347]], "relaxed_in": "r²SCAN", "starting_structure": "a calculated one from the Alexandria database"}, "values": {"host_band_gap_eV": 6.22, "stable_charges": [2, 1, 0, -1, -2], "transition_levels": [{"charges": "+2/+1", "above_valence_band_eV": 0.09, "below_conduction_band_eV": 6.13}, {"charges": "+1/0", "above_valence_band_eV": 0.9, "below_conduction_band_eV": 5.32}, {"charges": "0/-1", "above_valence_band_eV": 2.83, "below_conduction_band_eV": 3.39}, {"charges": "-1/-2", "above_valence_band_eV": 2.95, "below_conduction_band_eV": 3.27}], "formation_energy_with_fermi_level_at_valence_band_top_eV": {"+2": 1.11, "+1": 1.2, "0": 2.11, "-1": 4.94, "-2": 7.89}, "formation_energy_with_fermi_level_in_mid_gap_eV": 1.67, "growth_for_these_energies": {"favours_the_defect": "most", "chemical_potentials_from_elements_at_0_K_eV": {"O": -1.1}, "in_equilibrium_with": ["the phases into which the crystal would decompose, in its place", "O₂ gas at 1000 K and 1 bar"]}, "opposite_growth": {"chemical_potentials_from_elements_at_0_K_eV": {"O": -4.53}, "in_equilibrium_with": ["the phases into which the crystal would decompose, in its place", "elemental Si", "solid SiO₂ from the Materials Project"], "adds_to_formation_energy_eV": 3.43}, "unpaired_electrons": {"+2": 0, "+1": 1, "0": 0, "-1": 1, "-2": 0}, "capture_of_a_carrier": {"charge_before": -1, "captures": "electron", "zero_phonon_line_eV": 3.27, "relaxation_energy_eV": null, "mean_phonon_energy_meV": null, "huang_rhys_factor": null, "classical_barrier_to_nonradiative_capture_eV": null, "emission_peak_if_radiative_eV": null, "emission_width_at_300_K_eV": null}}, "ground_state": {"method": "r²SCAN", "program": "our DFT code", "energy_above_hull_meV_per_atom": 62, "magnetic_order": "none"}, "notes_on_the_results": {"notes": ["Aligned by the mean electrostatic potential, HSE06's valence-band top lies 0.76 eV below r²SCAN's, and its conduction-band bottom 0.37 eV above r²SCAN's, whose gap is 5.09 eV with the supercell's settings. Unless it is said below, a deep level stays put while those edges move, so its depth changes by that edge's shift.", "The formation energies and levels are from single points in our DFT code with r²SCAN, at the same k-point, on the structures that VASP relaxed: the perfect cell's and the defect's at charges of +2, +1, 0, −1 and −2. The elements' energies are our DFT code's too, as the chemical potentials are. The structures, the spins, the orbitals that decide which states count and the relaxation that follows a capture are VASP's. So are r²SCAN's own gap and band edges above, and the energy by which the perfect crystal traps a carrier, which therefore compares only roughly with the energies here.", "At a charge of −2, it has 2 La at 2.15 Å. At a charge of −1, with one unpaired electron and 70% of the atoms' spin on one O, it has 2 O at 2.18 to 2.59 Å and 2 La at 2.34 to 2.62 Å. At a charge of 0, it has 1 O at 1.50 Å. At a charge of +1, with one unpaired electron and 72% of the atoms' spin on two O, it has 1 O at 1.44 Å. At a charge of +2, it has 2 O at 1.48 to 1.52 Å.", "These energies put the crystal 16 meV per atom above its competing phases of other formulas, which is within the functional's error, so it is taken as level with them, which narrows the chemical potentials' range or fixes them. From its element at 0 K, whatever else that would form, it costs 1.10 eV less.", "At a charge of −1 the defect can capture an electron from the conduction-band bottom, which frees 3.27 eV. The energy that the atoms then give to phonons is too sensitive to the small forces that were left on the initial structure, so it isn't given, and nor is what follows from it. Any error in HSE06's gap passes into these energies.", "Much of the conduction-band bottom lies on La, whose 4f levels r²SCAN misplaces, so the defect's levels are less sure than usual. That near the valence-band top, and at so high a charge, (+2/+1) may not lie in the gap at all, given the error of the correction for the cell's size.", "O₂ is taken as no richer than at 1000 K and 1 bar, and all else is at 0 K. With the Fermi level less than 2.28 eV below the conduction-band bottom its energy is below zero, so it would form until it had pushed the Fermi level back.", "The level (+2/+1) lies inside r²SCAN's own valence band, and would leave the gap if it moved with that edge to HSE06's. By this method, the last hole at a charge of +2 and +1 is bound hardly more deeply, if at all, than one that traps itself in the perfect crystal, which gains 0.86 eV with its self-interaction avoided. So it may belong or pass to the host, and those charges may not be stable. The charge −1 is stable by only 0.06 eV, which is within this method's error, so it may not be stable at all. Each charge's spin was chosen at a k-point that splits degenerate levels, and in PBEsol unless another came close there, so a higher one may be the true one. Only its likeliest places were calculated, so a lower one may have been missed. Only the nearest neighbours are listed, so longer bonds may be left out. HSE06 often makes so wide a gap too narrow, by a few tenths of an eV or, in the widest, by over 2 eV, so levels may lie further from one edge or both than is given, and one just inside the true gap may be missed. The edges' error also passes into the formation energies of charged states, and of those with a shallow or localised carrier.", "The remaining notes are on the crystal's structure and ground state.", "The crystal lies 62 meV per atom above another structure of this formula, in space group P4_1."]}, "run_times": {"this_property": ["Our DFT code, r²SCAN single point (11 atoms, 75 k-points): 8 s on 4 vCPUs (AMD EPYC).", "Our DFT code, HSE06 single point with band energies (11 atoms, 36 k-points, bands at 3 k-points): 42 s on 16 vCPUs (AMD EPYC).", "Our DFT code, r²SCAN single point with band energies (11 atoms, 135 k-points, bands at 4 k-points): 10 s on 4 vCPUs (AMD EPYC).", "Our DFT code, r²SCAN DFPT Γ-point phonons, permittivity and Born charges with their ground state (11 atoms, 75 k-points, further k-points of its own for the field's response): 17 s on 16 vCPUs (AMD EPYC).", "pydefect, finite-size charge corrections, 17 runs: 2 to 3 s each on 4 vCPUs (Intel Xeon), summing to 35 s.", "Our DFT code, r²SCAN single point, 6 runs (1 k-point): from 19 s (67 atoms) to 33 s (67 atoms, spin-polarised, charged cell) on 4 vCPUs (Intel Xeon), summing to 2.5 min.", "Its runs, timed or not, include those on the perfect crystal, and any on an element, but not those behind its hull of competing phases."]}}